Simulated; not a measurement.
{"formula": "Ni0.75Fe0.25TiO3", "space_group": "R-3", "property": "random alloy", "of": {"alloy": "Ni1-xFexTiO3", "x": 0.25}, "method": {"name": "r²SCAN+U (U = 2.5 eV on Fe, 2.4 eV on Ni and 1.4 eV on Ti) on a special quasirandom cell of 80 atoms, at 0 K and without the entropy of mixing; the gap is HSE06's without spin–orbit coupling, from that cell's highest filled level to its lowest empty one", "program": "The DFT code, and icet 4.0 for the arrangement", "known_error": "In our tests on 44 magnetic insulators of 3d metals, HSE06 missed the measured gap, mostly an edge of absorption, by 0.7 eV on average, and was usually too wide."}, "notes": ["The gap is that of one small arrangement, whose outermost levels may lie on a few atoms, so it can differ in a larger cell.", "In our tests two codes' mixing energies differed by up to 1.3 meV per atom, which here would be 0.03 eV in the interaction parameter.", "r²SCAN+U can choose the wrong magnetic order for an end member, or give one to a crystal that really has none.", "The cell holds only 4 Fe atoms, so it is a rough stand-in for a random alloy.", "The distances are means over each shared site's 6 nearest atoms.", "The formation energy is relative to Fe's fitted energy, Ni's fitted energy, Ti's fitted energy and O₂'s fitted energy.", "The TiO₂ on the hull lies 8 meV per atom below its usual form, which is in space group P4_2/mnm (COD 9001681)."], "caution": "Some of these results are doubtful; see the notes after them.", "values": {"band_gap_eV": 2.3, "mixing_energy_meV_per_atom": 1.9, "interaction_parameter_eV_per_shared_site": 0.052, "formation_energy_eV_per_atom": -2.508, "net_spin_moment_μB_per_atom": null, "mean_sizes_of_spin_moments_in_atomic_spheres_μB": {"Fe": 3.4, "Ni": 1.69, "O": 0.05}, "density_g_per_cm3": 4.99, "volume_Å3_per_atom": 10.24, "volume_above_vegards_law_percent": 0.0, "mean_nearest_neighbour_distances_Å": {"Ni–O": 2.08, "Fe–O": 2.13}}, "structure": {"cell": {"a": 5.057, "c": 13.877}, "sites": [[{"Ni": 0.75, "Fe": 0.25}, "6c", 0, 0, 0.1484], ["Ti", "6c", 0, 0, 0.3554], ["O", "18f", 0.0176, 0.7029, 0.2538]], "relaxed_in": "r²SCAN+U", "starting_structure": "one between the relaxed NiTiO3 and FeTiO3, both begun in the structure of NiTiO3, which is a measured one from the Crystallography Open Database"}, "ground_state": {"method": "r²SCAN+U", "program": "dft", "energy_above_hull_meV_per_atom": 2}, "notes_on_the_results": {"notes": ["Those differ slightly, which adds to the error of any difference between the runs, and can by itself fail a check.", "The cell's spins were started in the antiferromagnetic order that was found for NiTiO3, with its ions' orbitals filled as in the end members. No other start was tried, so a lower state may exist, and a real alloy's spins may be disordered. The mixing energy is taken from each end member's own lowest state, which for FeTiO3 is antiferromagnetic.", "The cell's net moment of 0.05 μB per atom doesn't count as a value, since it depends on how this one arrangement shares the atoms between the two directions of spin.", "The structure is the supercell's average, in NiTiO3's symmetry, and the atoms lie up to 0.07 Å from its sites. A learned potential took the relaxation's first steps, and DFT finished it.", "The lowest calculated mixture of competing phases rests on the fitted energy of Ni, with which that metal's compounds are usually off by 0.1 eV for each of its atoms, and seldom by over 0.3. Alloys and other metal-rich compounds of Ni are left out in r²SCAN+U, and one of them might lower the mixture."]}, "run_times": {"this_property": ["r²SCAN+U single point, 8 runs: from 5 s (10 atoms, 98 k-points, spin-polarised) to 11 s (20 atoms, 49 k-points, spin-polarised, light settings) on 4 vCPUs, summing to 67 s.", "r²SCAN+U single point, 7 runs (spin-polarised): from 6 s (20 atoms, 64 k-points, light settings) to 9 s (10 atoms, 8×8×8 k-mesh) on 16 vCPUs, summing to 54 s.", "r²SCAN+U relaxation (10 atoms, 98 k-points, spin-polarised, 7 steps): 17 s on 4 vCPUs (Intel Xeon Platinum 8488C).", "r²SCAN+U single point with band energies (20 atoms, 256 k-points, bands at 46 k-points, spin-polarised): 12 s on 16 vCPUs (AMD EPYC).", "r²SCAN+U single point with band energies, 2 runs (20 atoms, 256 k-points, spin-polarised): 3 s (bands at 31 k-points) and 3 s (bands at 30 k-points) on one H100 GPU.", "The learned potential PET-OMat, first guess at the structure, which DFT may not use (10 atoms): 6 s on 4 vCPUs (AMD EPYC).", "r²SCAN+U single point (10 atoms, 98 k-points, spin-polarised): 28 s on 4 vCPUs (Intel Xeon).", "r²SCAN+U search for the lowest filling of the orbitals, 3 runs (spin-polarised, light settings): from 81 s (20 atoms, 18 k-points) to 7.2 min (10 atoms, 25 k-points) on 4 vCPUs (Intel Xeon), summing to 13 min.", "r²SCAN+U single point, 14 runs: from 14 s (10 atoms, 100 k-points, light settings) to 2.0 min (10 atoms, 100 k-points, spin-polarised) on 4 vCPUs (Intel Xeon), summing to 12 min.", "r²SCAN+U single point, 15 runs (spin-polarised): from 13 s (20 atoms, 40 k-points, light settings) to 16 min (80 atoms, 48 k-points) on 16 vCPUs (Intel Xeon), summing to 21 min.", "r²SCAN+U relaxation, 7 runs (spin-polarised): from 55 s (10 atoms, 100 k-points, 9 steps) to 18 min (80 atoms, 3×3×3 k-mesh, 5 steps) on 16 vCPUs (Intel Xeon), summing to 27 min.", "r²SCAN+U single point with band energies, 5 runs (spin-polarised): from 23 s (20 atoms, 192 k-points, bands at 44 k-points) to 22 min (80 atoms, 48 k-points, bands at 46 k-points) on 16 vCPUs, summing to 43 min.", "The learned potential PET-OMat, relaxations of the shaken end members, with the choice of their supercell (80 atoms): 45 s on 4 vCPUs (AMD EPYC).", "icet and the learned potential PET-OMat, search for a special quasirandom structure, and its relaxation to start DFT from (80 atoms): 32 s on 4 vCPUs (AMD EPYC).", "HSE06 single point with band energies (80 atoms, 8 k-points, bands at 3 k-points, spin-polarised): 12 min on 32 vCPUs (Intel Xeon).", "Together these used 33 vCPU-hours and 6 s of an H100.", "Its runs, timed or not, include those on its pure end members."]}}